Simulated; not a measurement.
{"material": "amorphous Ca₀.₇Ta₀.₃O₁.₄₅ on GaN", "family": "amorphous insulators on GaN and silicon carbide", "design": {"channel": "GaN", "host": "Ca", "guest": "Ta", "share": 0.3, "nitrogen": 0}, "what": "one periodic stack of amorphous Ca₀.₇Ta₀.₃O₁.₄₅ and GaN(0001), with two interfaces", "formula": "Ca32Ga120Ta14H18N120O76", "method": "Quenched from the melt with the learned potential PET-MAD, and partly relaxed in r²SCAN with the channel's inner planes held. The barriers use this stack's line-up, HSE06 edges for the channel, and dielectric-dependent PBE0 edges for the vibrating glass. The channel is two mirrored halves, whose backs are capped with hydrogen and face each other across a gap.", "check_against_measurements": {"summary": "Barriers for holes were compared with 18 photoemission values from three groups, mostly of simple oxides on GaN. A change of insulator within one group's values was 0.63 eV off, against 1.03 eV for predicting no change, but among the metal oxides alone it was hardly better than predicting no change. Barriers for electrons failed the same check (1.6 eV off, no better than no change), and oxynitrides, the interface's own dipole and the other properties are unchecked.", "properties": {"barrier for holes": {"bar": "missed, with an error in a change of 0.63 eV, where 0.5 was allowed and predicting no change gives 1.03", "least_change_taken_as_resolved": "0.65 eV"}}, "failed": {"barrier for electrons": "an error in a change of 1.63 eV, against a bar of 0.50 and 1.60 for predicting no change"}}, "known_limit": "Against 12 measured cases on GaN and SiC, ten of this method's conduction edges were within about 0.8 eV, as often high as low. MgO's was about 3 eV too low, and that of an oxide of Al and Ti 1.5 eV too high. So a change in the barrier for electrons between insulators was no better than predicting none.", "caveats": ["By our own rule, a cell is partly crystallised if its cations' strongest Bragg peak is over half a perfect crystal's. Glassy ones have 0.15 to 0.4 of it, and some lie between.", "The hybrid's gaps of these glasses can miss those of real films by about 2 eV either way. Silica's is 9.9 eV against a measured 8.9 (Afanas'ev and Stesmans, 2000), and MgO's barriers on GaN are 2.3 eV for holes and 0.1 for electrons, against a measured 1.2 and 2.8 (Supardan and colleagues, 2019)."], "quench_ps": 13.8, "partly_crystallised": false, "strongest_bragg_peak_of_the_cations": 0.265, "barriers_ev": {"electrons": 2.316, "holes": 0.462}, "r2scan_gap_at_one_k_point_ev": 1.752, "largest_force_left_ev_angstrom": 0.094, "structure_from_learned_potential": {"lattice_angstrom": [[9.567, 5.524, 0.0], [-9.567, 5.524, 0.0], [0.0, 0.0, 51.198]], "sites_fractional": [["Ga", 0.0065, 0.5054, 0.5497], ["Ga", 0.1677, 0.8313, 0.5493], ["Ga", 0.0031, 0.0003, 0.5503], ["Ga", 0.171, 0.3374, 0.5457], ["Ga", 0.336, 0.6683, 0.5477], ["Ga", 0.335, 0.1708, 0.5481], ["Ga", 0.4974, 0.4989, 0.5475], ["Ga", 0.6698, 0.8364, 0.5403], ["Ga", 0.5066, 0.0053, 0.5481], ["Ga", 0.6722, 0.3321, 0.549], ["Ga", 0.8315, 0.6639, 0.5501], ["Ga", 0.8352, 0.1684, 0.5495], ["N", 0.1701, 0.669, 0.5352], ["N", 0.3347, 0.0017, 0.5369], ["N", 0.1671, 0.166, 0.5354], ["N", 0.3367, 0.505, 0.534], ["N", 0.5025, 0.8366, 0.535], ["N", 0.5046, 0.3345, 0.536], ["N", 0.667, 0.6664, 0.5357], ["N", 0.8383, 0.0032, 0.5355], ["N", 0.6717, 0.1675, 0.5347], ["N", 0.8374, 0.502, 0.5364], ["N", 0.9998, 0.8311, 0.5368], ["N", 0.0009, 0.3355, 0.5362], ["Ga", 0.1662, 0.6667, 0.4975], ["Ga", 0.3329, 0.9999, 0.498], ["Ga", 0.1666, 0.1659, 0.4973], ["Ga", 0.3339, 0.501, 0.4966], ["Ga", 0.4982, 0.8337, 0.4964], ["Ga", 0.501, 0.3329, 0.4976], ["Ga", 0.6671, 0.6645, 0.4967], ["Ga", 0.8368, 0.0033, 0.4968], ["Ga", 0.6677, 0.1672, 0.4973], ["Ga", 0.8342, 0.5001, 0.4981], ["Ga", 1.0, 0.8328, 0.4983], ["Ga", 0.9995, 0.3342, 0.4978], ["N", 0.0, 0.5, 0.4848], ["N", 0.1667, 0.8333, 0.4848], ["N", 0.0, 0.0, 0.4848], ["N", 0.1667, 0.3333, 0.4848], ["N", 0.3333, 0.6667, 0.4848], ["N", 0.3333, 0.1667, 0.4848], ["N", 0.5, 0.5, 0.4848], ["N", 0.6667, 0.8333, 0.4848], ["N", 0.5, 0.0, 0.4848], ["N", 0.6667, 0.3333, 0.4848], ["N", 0.8333, 0.6667, 0.4848], ["N", 0.8333, 0.1667, 0.4848], ["Ga", 0.0, 0.5, 0.4466], ["Ga", 0.1667, 0.8333, 0.4466], ["Ga", 0.0, 0.0, 0.4466], ["Ga", 0.1667, 0.3333, 0.4466], ["Ga", 0.3333, 0.6667, 0.4466], ["Ga", 0.3333, 0.1667, 0.4466], ["Ga", 0.5, 0.5, 0.4466], ["Ga", 0.6667, 0.8333, 0.4466], ["Ga", 0.5, 0.0, 0.4466], ["Ga", 0.6667, 0.3333, 0.4466], ["Ga", 0.8333, 0.6667, 0.4466], ["Ga", 0.8333, 0.1667, 0.4466], ["N", 0.1667, 0.6667, 0.4341], ["N", 0.3333, 1.0, 0.4341], ["N", 0.1667, 0.1667, 0.4341], ["N", 0.3333, 0.5, 0.4341], ["N", 0.5, 0.8333, 0.4341], ["N", 0.5, 0.3333, 0.4341], ["N", 0.6667, 0.6667, 0.4341], ["N", 0.8333, 1.0, 0.4341], ["N", 0.6667, 0.1667, 0.4341], ["N", 0.8333, 0.5, 0.4341], ["N", 0.0, 0.8333, 0.4341], ["N", 1.0, 0.3333, 0.4341], ["Ga", 0.1667, 0.6667, 0.3958], ["Ga", 0.3333, 1.0, 0.3958], ["Ga", 0.1667, 0.1667, 0.3958], ["Ga", 0.3333, 0.5, 0.3958], ["Ga", 0.5, 0.8333, 0.3958], ["Ga", 0.5, 0.3333, 0.3958], ["Ga", 0.6667, 0.6667, 0.3958], ["Ga", 0.8333, 1.0, 0.3958], ["Ga", 0.6667, 0.1667, 0.3958], ["Ga", 0.8333, 0.5, 0.3958], ["Ga", 0.0, 0.8333, 0.3958], ["Ga", 1.0, 0.3333, 0.3958], ["N", 0.0, 0.5, 0.3833], ["N", 0.1667, 0.8333, 0.3833], ["N", 0.0, 0.0, 0.3833], ["N", 0.1667, 0.3333, 0.3833], ["N", 0.3333, 0.6667, 0.3833], ["N", 0.3333, 0.1667, 0.3833], ["N", 0.5, 0.5, 0.3833], ["N", 0.6667, 0.8333, 0.3833], ["N", 0.5, 0.0, 0.3833], ["N", 0.6667, 0.3333, 0.3833], ["N", 0.8333, 0.6667, 0.3833], ["N", 0.8333, 0.1667, 0.3833], ["Ga", 0.0, 0.5, 0.3451], ["Ga", 0.1667, 0.8333, 0.3451], ["Ga", 0.0, 0.0, 0.3451], ["Ga", 0.1667, 0.3333, 0.3451], ["Ga", 0.3333, 0.6667, 0.3451], ["Ga", 0.3333, 0.1667, 0.3451], ["Ga", 0.5, 0.5, 0.3451], ["Ga", 0.6667, 0.8333, 0.3451], ["Ga", 0.5, 0.0, 0.3451], ["Ga", 0.6667, 0.3333, 0.3451], ["Ga", 0.8333, 0.6667, 0.3451], ["Ga", 0.8333, 0.1667, 0.3451], ["N", 0.1667, 0.6667, 0.3326], ["N", 0.3333, 1.0, 0.3326], ["N", 0.1667, 0.1667, 0.3326], ["N", 0.3333, 0.5, 0.3326], ["N", 0.5, 0.8333, 0.3326], ["N", 0.5, 0.3333, 0.3326], ["N", 0.6667, 0.6667, 0.3326], ["N", 0.8333, 1.0, 0.3326], ["N", 0.6667, 0.1667, 0.3326], ["N", 0.8333, 0.5, 0.3326], ["N", 0.0, 0.8333, 0.3326], ["N", 1.0, 0.3333, 0.3326], ["H", 0.3333, 1.0, 0.3127], ["H", 0.1667, 0.1667, 0.3127], ["H", 0.3333, 0.5, 0.3127], ["H", 0.5, 0.8333, 0.3127], ["H", 0.6667, 0.6667, 0.3127], ["H", 0.6667, 0.1667, 0.3127], ["H", 0.8333, 0.5, 0.3127], ["H", 0.0, 0.8333, 0.3127], ["H", 1.0, 0.3333, 0.3127], ["Ga", 0.0088, 0.5041, 0.9976], ["Ga", 0.1663, 0.8374, 0.0089], ["Ga", 0.9949, 0.9954, 0.9984], ["Ga", 0.1639, 0.3308, 0.9989], ["Ga", 0.3362, 0.663, 0.002], ["Ga", 0.3428, 0.1916, 0.9995], ["Ga", 0.4878, 0.4778, 0.0012], ["Ga", 0.6675, 0.8271, 0.0006], ["Ga", 0.4971, 0.996, 0.9961], ["Ga", 0.6674, 0.3311, 0.9983], ["Ga", 0.8313, 0.6621, 0.0017], ["Ga", 0.8287, 0.1637, 0.9971], ["N", 0.1708, 0.6705, 0.0135], ["N", 0.3348, 0.0094, 0.01], ["N", 0.1627, 0.1628, 0.0112], ["N", 0.3298, 0.4939, 0.0134], ["N", 0.5019, 0.834, 0.0118], ["N", 0.5114, 0.3309, 0.0159], ["N", 0.6584, 0.6545, 0.0124], ["N", 0.8315, 0.998, 0.0121], ["N", 0.6613, 0.1608, 0.0109], ["N", 0.8386, 0.4974, 0.0115], ["N", 0.997, 0.8331, 0.0139], ["N", 0.9969, 0.3327, 0.0114], ["Ga", 0.1662, 0.664, 0.0518], ["Ga", 0.3379, 0.0052, 0.0506], ["Ga", 0.1658, 0.1662, 0.0499], ["Ga", 0.3328, 0.4983, 0.0511], ["Ga", 0.5011, 0.8347, 0.0503], ["Ga", 0.5023, 0.3335, 0.0522], ["Ga", 0.6647, 0.6645, 0.0507], ["Ga", 0.8333, 0.0009, 0.0501], ["Ga", 0.6665, 0.1664, 0.0493], ["Ga", 0.8336, 0.4981, 0.0499], ["Ga", 0.9973, 0.8339, 0.0521], ["Ga", 0.999, 0.3327, 0.0496], ["N", 0.0, 0.5, 0.0632], ["N", 0.1667, 0.8333, 0.0632], ["N", 0.0, 0.0, 0.0632], ["N", 0.1667, 0.3333, 0.0632], ["N", 0.3333, 0.6667, 0.0632], ["N", 0.3333, 0.1667, 0.0632], ["N", 0.5, 0.5, 0.0632], ["N", 0.6667, 0.8333, 0.0632], ["N", 0.5, 0.0, 0.0632], ["N", 0.6667, 0.3333, 0.0632], ["N", 0.8333, 0.6667, 0.0632], ["N", 0.8333, 0.1667, 0.0632], ["Ga", 0.0, 0.5, 0.1015], ["Ga", 0.1667, 0.8333, 0.1015], ["Ga", 0.0, 0.0, 0.1015], ["Ga", 0.1667, 0.3333, 0.1015], ["Ga", 0.3333, 0.6667, 0.1015], ["Ga", 0.3333, 0.1667, 0.1015], ["Ga", 0.5, 0.5, 0.1015], ["Ga", 0.6667, 0.8333, 0.1015], ["Ga", 0.5, 0.0, 0.1015], ["Ga", 0.6667, 0.3333, 0.1015], ["Ga", 0.8333, 0.6667, 0.1015], ["Ga", 0.8333, 0.1667, 0.1015], ["N", 0.1667, 0.6667, 0.114], ["N", 0.3333, 1.0, 0.114], ["N", 0.1667, 0.1667, 0.114], ["N", 0.3333, 0.5, 0.114], ["N", 0.5, 0.8333, 0.114], ["N", 0.5, 0.3333, 0.114], ["N", 0.6667, 0.6667, 0.114], ["N", 0.8333, 1.0, 0.114], ["N", 0.6667, 0.1667, 0.114], ["N", 0.8333, 0.5, 0.114], ["N", 0.0, 0.8333, 0.114], ["N", 1.0, 0.3333, 0.114], ["Ga", 0.1667, 0.6667, 0.1522], ["Ga", 0.3333, 1.0, 0.1522], ["Ga", 0.1667, 0.1667, 0.1522], ["Ga", 0.3333, 0.5, 0.1522], ["Ga", 0.5, 0.8333, 0.1522], ["Ga", 0.5, 0.3333, 0.1522], ["Ga", 0.6667, 0.6667, 0.1522], ["Ga", 0.8333, 1.0, 0.1522], ["Ga", 0.6667, 0.1667, 0.1522], ["Ga", 0.8333, 0.5, 0.1522], ["Ga", 0.0, 0.8333, 0.1522], ["Ga", 1.0, 0.3333, 0.1522], ["N", 0.0, 0.5, 0.1647], ["N", 0.1667, 0.8333, 0.1647], ["N", 0.0, 0.0, 0.1647], ["N", 0.1667, 0.3333, 0.1647], ["N", 0.3333, 0.6667, 0.1647], ["N", 0.3333, 0.1667, 0.1647], ["N", 0.5, 0.5, 0.1647], ["N", 0.6667, 0.8333, 0.1647], ["N", 0.5, 0.0, 0.1647], ["N", 0.6667, 0.3333, 0.1647], ["N", 0.8333, 0.6667, 0.1647], ["N", 0.8333, 0.1667, 0.1647], ["Ga", 0.0, 0.5, 0.2029], ["Ga", 0.1667, 0.8333, 0.2029], ["Ga", 0.0, 0.0, 0.2029], ["Ga", 0.1667, 0.3333, 0.2029], ["Ga", 0.3333, 0.6667, 0.2029], ["Ga", 0.3333, 0.1667, 0.2029], ["Ga", 0.5, 0.5, 0.2029], ["Ga", 0.6667, 0.8333, 0.2029], ["Ga", 0.5, 0.0, 0.2029], ["Ga", 0.6667, 0.3333, 0.2029], ["Ga", 0.8333, 0.6667, 0.2029], ["Ga", 0.8333, 0.1667, 0.2029], ["N", 0.1667, 0.6667, 0.2154], ["N", 0.3333, 1.0, 0.2154], ["N", 0.1667, 0.1667, 0.2154], ["N", 0.3333, 0.5, 0.2154], ["N", 0.5, 0.8333, 0.2154], ["N", 0.5, 0.3333, 0.2154], ["N", 0.6667, 0.6667, 0.2154], ["N", 0.8333, 1.0, 0.2154], ["N", 0.6667, 0.1667, 0.2154], ["N", 0.8333, 0.5, 0.2154], ["N", 0.0, 0.8333, 0.2154], ["N", 1.0, 0.3333, 0.2154], ["H", 0.3333, 1.0, 0.2353], ["H", 0.1667, 0.1667, 0.2353], ["H", 0.3333, 0.5, 0.2353], ["H", 0.5, 0.8333, 0.2353], ["H", 0.6667, 0.6667, 0.2353], ["H", 0.6667, 0.1667, 0.2353], ["H", 0.8333, 0.5, 0.2353], ["H", 0.0, 0.8333, 0.2353], ["H", 1.0, 0.3333, 0.2353], ["Ca", 0.62, 0.6421, 0.6115], ["O", 0.7779, 0.8268, 0.7144], ["O", 0.2627, 0.4802, 0.8653], ["O", 0.0576, 0.7265, 0.6929], ["Ta", 0.2189, 0.6851, 0.6084], ["O", 0.6847, 0.9603, 0.7468], ["O", 0.0094, 0.0854, 0.7219], ["O", 0.0651, 0.3924, 0.9168], ["O", 0.4397, 0.0315, 0.8896], ["O", 0.2776, 0.6695, 0.9181], ["Ta", 0.216, 0.4943, 0.9397], ["Ca", 0.3527, 0.017, 0.6056], ["O", 0.3338, 0.3742, 0.6967], ["O", 0.8635, 0.9236, 0.8628], ["Ca", 0.6456, 0.1535, 0.936], ["O", 0.9101, 0.9449, 0.9151], ["Ca", 0.5052, 0.9318, 0.6653], ["O", 0.2159, 0.5392, 0.627], ["Ca", 0.7282, 0.7566, 0.7596], ["O", 0.6708, 0.7955, 0.9648], ["O", 0.331, 0.1882, 0.5853], ["O", 0.1931, 0.9465, 0.8029], ["O", 0.2387, 0.7548, 0.861], ["Ca", 0.0506, 0.0075, 0.8291], ["O", 0.5781, 0.8553, 0.8714], ["Ca", 0.5183, 0.4061, 0.9356], ["O", 0.3476, 0.6977, 0.5829], ["O", 0.8013, 0.4876, 0.6656], ["O", 0.9031, 0.7097, 0.7529], ["O", 0.8063, 0.152, 0.9619], ["Ca", 0.3383, 0.09, 0.7701], ["O", 0.3389, 0.7902, 0.7722], ["Ca", 0.1072, 0.5438, 0.8835], ["O", 0.0379, 0.6565, 0.6329], ["Ta", 0.6959, 0.4241, 0.8791], ["Ca", 0.0003, 0.8647, 0.7195], ["O", 0.6581, 0.3414, 0.9625], ["O", 0.3255, 0.8355, 0.6304], ["O", 0.1328, 0.8141, 0.9108], ["Ca", 0.4873, 0.7184, 0.714], ["O", 0.1983, 0.3567, 0.5809], ["O", 0.5014, 0.702, 0.6703], ["O", 0.6744, 0.0112, 0.6289], ["Ca", 0.5797, 0.0515, 0.8548], ["O", 0.709, 0.3502, 0.9107], ["O", 0.8016, 0.6444, 0.5857], ["Ca", 0.9678, 0.1631, 0.9353], ["O", 0.853, 0.6846, 0.9666], ["O", 0.5569, 0.7544, 0.7819], ["O", 0.4749, 0.4904, 0.5828], ["Ca", 0.5573, 0.3139, 0.6614], ["O", 0.2635, 0.3302, 0.7534], ["Ca", 0.2331, 0.7606, 0.7287], ["O", 0.3948, 0.3389, 0.9736], ["O", 0.1368, 0.2356, 0.8252], ["Ca", 0.9427, 0.7974, 0.8858], ["O", 0.8575, 0.2208, 0.7177], ["Ta", 0.4059, 0.3769, 0.73], ["Ta", 0.0315, 0.807, 0.7807], ["Ca", 0.1053, 0.3481, 0.7199], ["O", 0.6516, 0.7739, 0.9147], ["O", 0.3723, 0.4898, 0.9267], ["O", 0.8364, 0.3012, 0.6285], ["O", 0.0533, 0.5528, 0.9625], ["Ca", 0.2546, 0.7698, 0.8154], ["O", 0.9995, 0.4044, 0.8451], ["Ca", 0.8142, 0.2403, 0.6736], ["O", 0.529, 0.0258, 0.5833], ["O", 0.5329, 0.5607, 0.7399], ["O", 0.5376, 0.1751, 0.6274], ["O", 0.8141, 0.8107, 0.6317], ["Ca", 0.8391, 0.4879, 0.6088], ["O", 0.4602, 0.2438, 0.7338], ["Ca", 0.879, 0.0246, 0.6166], ["Ta", 0.9943, 0.5858, 0.6681], ["Ta", 0.8178, 0.804, 0.9423], ["O", 0.8699, 0.5745, 0.868], ["O", 0.7668, 0.0927, 0.9026], ["O", 0.7654, 0.0135, 0.6823], ["Ta", 0.255, 0.8978, 0.8824], ["O", 0.9937, 0.9881, 0.5852], ["Ca", 0.4601, 0.6091, 0.8868], ["O", 0.1687, 0.2505, 0.6273], ["Ca", 0.3462, 0.57, 0.77], ["O", 0.916, 0.8692, 0.7942], ["Ca", 0.57, 0.1107, 0.7232], ["O", 0.595, 0.1668, 0.681], ["O", 0.9676, 0.9663, 0.963], ["O", 0.0364, 0.5281, 0.5858], ["Ca", 0.8758, 0.4846, 0.8272], ["O", 0.1544, 0.9618, 0.8646], ["Ta", 0.5264, 0.9112, 0.7798], ["O", 0.4561, 0.4292, 0.6324], ["O", 0.6974, 0.3154, 0.5836], ["Ca", 0.321, 0.4937, 0.6607], ["Ca", 0.8553, 0.5092, 0.9426], ["O", 0.0473, 0.4567, 0.6776], ["O", 0.4327, 0.8867, 0.7084], ["Ca", 0.9828, 0.8124, 0.6072], ["Ca", 0.0377, 0.3462, 0.6082], ["O", 0.8376, 0.1574, 0.5854], ["Ta", 0.163, 0.4066, 0.8347], ["O", 0.2615, 0.5725, 0.7298], ["O", 0.1736, 0.8233, 0.5857], ["O", 0.0194, 0.6567, 0.8014], ["Ta", 0.6758, 0.1548, 0.6088], ["O", 0.3267, 0.649, 0.9666], ["O", 0.6663, 0.3041, 0.8513], ["O", 0.556, 0.4654, 0.8854], ["O", 0.505, 0.9419, 0.8152], ["O", 0.1411, 0.3361, 0.9634], ["Ca", 0.2172, 0.7795, 0.9483], ["Ca", 0.7279, 0.8001, 0.6711], ["Ta", 0.3217, 0.3318, 0.604], ["O", 0.5325, 0.0764, 0.7668], ["O", 0.4612, 0.9635, 0.9603], ["O", 0.163, 0.9057, 0.7507], ["Ta", 0.8211, 0.0303, 0.7184], ["Ca", 0.5008, 0.7961, 0.9411], ["O", 0.241, 0.5421, 0.8091], ["Ta", 0.747, 0.9268, 0.8892], ["O", 0.8074, 0.6594, 0.9196]]}, "structure_after_r2scan": {"lattice_angstrom": [[9.567, 5.524, 0.0], [-9.567, 5.524, 0.0], [0.0, 0.0, 51.198]], "sites_fractional": [["Ga", 0.0039, 0.5051, 0.5497], ["Ga", 0.1647, 0.8301, 0.5493], ["Ga", 0.0003, 0.9995, 0.5501], ["Ga", 0.1686, 0.3369, 0.5455], ["Ga", 0.3331, 0.6671, 0.548], ["Ga", 0.3327, 0.17, 0.5479], ["Ga", 0.4952, 0.498, 0.5477], ["Ga", 0.668, 0.8357, 0.5408], ["Ga", 0.5044, 0.0045, 0.548], ["Ga", 0.6699, 0.3314, 0.5487], ["Ga", 0.8289, 0.6635, 0.5501], ["Ga", 0.8325, 0.1673, 0.5493], ["N", 0.1682, 0.6684, 0.5353], ["N", 0.3325, 0.0009, 0.5368], ["N", 0.1652, 0.166, 0.5354], ["N", 0.3348, 0.5046, 0.5341], ["N", 0.5, 0.8352, 0.5352], ["N", 0.5023, 0.3338, 0.5359], ["N", 0.6645, 0.6656, 0.5356], ["N", 0.836, 0.0027, 0.5354], ["N", 0.6694, 0.1666, 0.5346], ["N", 0.8353, 0.5018, 0.5363], ["N", 0.9977, 0.8307, 0.5367], ["N", 0.9985, 0.3351, 0.5362], ["Ga", 0.166, 0.6666, 0.4976], ["Ga", 0.3326, 0.9998, 0.4981], ["Ga", 0.1664, 0.166, 0.4974], ["Ga", 0.3338, 0.5011, 0.4968], ["Ga", 0.4979, 0.8336, 0.4967], ["Ga", 0.5007, 0.3329, 0.4977], ["Ga", 0.6669, 0.6645, 0.4969], ["Ga", 0.8364, 0.0031, 0.497], ["Ga", 0.6675, 0.1671, 0.4973], ["Ga", 0.8341, 0.5003, 0.4982], ["Ga", 0.9997, 0.8326, 0.4984], ["Ga", 0.9991, 0.3342, 0.4979], ["N", 0.0, 0.5, 0.4848], ["N", 0.1667, 0.8333, 0.4848], ["N", 0.0, 0.0, 0.4848], ["N", 0.1667, 0.3333, 0.4848], ["N", 0.3333, 0.6667, 0.4848], ["N", 0.3333, 0.1667, 0.4848], ["N", 0.5, 0.5, 0.4848], ["N", 0.6667, 0.8333, 0.4848], ["N", 0.5, 0.0, 0.4848], ["N", 0.6667, 0.3333, 0.4848], ["N", 0.8333, 0.6667, 0.4848], ["N", 0.8333, 0.1667, 0.4848], ["Ga", 0.0, 0.5, 0.4466], ["Ga", 0.1667, 0.8333, 0.4466], ["Ga", 0.0, 0.0, 0.4466], ["Ga", 0.1667, 0.3333, 0.4466], ["Ga", 0.3333, 0.6667, 0.4466], ["Ga", 0.3333, 0.1667, 0.4466], ["Ga", 0.5, 0.5, 0.4466], ["Ga", 0.6667, 0.8333, 0.4466], ["Ga", 0.5, 0.0, 0.4466], ["Ga", 0.6667, 0.3333, 0.4466], ["Ga", 0.8333, 0.6667, 0.4466], ["Ga", 0.8333, 0.1667, 0.4466], ["N", 0.1667, 0.6667, 0.4341], ["N", 0.3333, 1.0, 0.4341], ["N", 0.1667, 0.1667, 0.4341], ["N", 0.3333, 0.5, 0.4341], ["N", 0.5, 0.8333, 0.4341], ["N", 0.5, 0.3333, 0.4341], ["N", 0.6667, 0.6667, 0.4341], ["N", 0.8333, 1.0, 0.4341], ["N", 0.6667, 0.1667, 0.4341], ["N", 0.8333, 0.5, 0.4341], ["N", 0.0, 0.8333, 0.4341], ["N", 1.0, 0.3333, 0.4341], ["Ga", 0.1667, 0.6667, 0.3958], ["Ga", 0.3333, 1.0, 0.3958], ["Ga", 0.1667, 0.1667, 0.3958], ["Ga", 0.3333, 0.5, 0.3958], ["Ga", 0.5, 0.8333, 0.3958], ["Ga", 0.5, 0.3333, 0.3958], ["Ga", 0.6667, 0.6667, 0.3958], ["Ga", 0.8333, 1.0, 0.3958], ["Ga", 0.6667, 0.1667, 0.3958], ["Ga", 0.8333, 0.5, 0.3958], ["Ga", 0.0, 0.8333, 0.3958], ["Ga", 1.0, 0.3333, 0.3958], ["N", 0.0, 0.5, 0.3833], ["N", 0.1667, 0.8333, 0.3833], ["N", 0.0, 0.0, 0.3833], ["N", 0.1667, 0.3333, 0.3833], ["N", 0.3333, 0.6667, 0.3833], ["N", 0.3333, 0.1667, 0.3833], ["N", 0.5, 0.5, 0.3833], ["N", 0.6667, 0.8333, 0.3833], ["N", 0.5, 0.0, 0.3833], ["N", 0.6667, 0.3333, 0.3833], ["N", 0.8333, 0.6667, 0.3833], ["N", 0.8333, 0.1667, 0.3833], ["Ga", 0.0, 0.5, 0.3451], ["Ga", 0.1667, 0.8333, 0.3451], ["Ga", 0.0, 0.0, 0.3451], ["Ga", 0.1667, 0.3333, 0.3451], ["Ga", 0.3333, 0.6667, 0.3451], ["Ga", 0.3333, 0.1667, 0.3451], ["Ga", 0.5, 0.5, 0.3451], ["Ga", 0.6667, 0.8333, 0.3451], ["Ga", 0.5, 0.0, 0.3451], ["Ga", 0.6667, 0.3333, 0.3451], ["Ga", 0.8333, 0.6667, 0.3451], ["Ga", 0.8333, 0.1667, 0.3451], ["N", 0.1667, 0.6667, 0.3326], ["N", 0.3333, 1.0, 0.3326], ["N", 0.1667, 0.1667, 0.3326], ["N", 0.3333, 0.5, 0.3326], ["N", 0.5, 0.8333, 0.3326], ["N", 0.5, 0.3333, 0.3326], ["N", 0.6667, 0.6667, 0.3326], ["N", 0.8333, 1.0, 0.3326], ["N", 0.6667, 0.1667, 0.3326], ["N", 0.8333, 0.5, 0.3326], ["N", 0.0, 0.8333, 0.3326], ["N", 1.0, 0.3333, 0.3326], ["H", 0.3333, 1.0, 0.3127], ["H", 0.1667, 0.1667, 0.3127], ["H", 0.3333, 0.5, 0.3127], ["H", 0.5, 0.8333, 0.3127], ["H", 0.6667, 0.6667, 0.3127], ["H", 0.6667, 0.1667, 0.3127], ["H", 0.8333, 0.5, 0.3127], ["H", 0.0, 0.8333, 0.3127], ["H", 1.0, 0.3333, 0.3127], ["Ga", 0.0073, 0.5063, 0.9974], ["Ga", 0.1665, 0.8372, 0.0086], ["Ga", 0.9946, 0.996, 0.9983], ["Ga", 0.1639, 0.3326, 0.9986], ["Ga", 0.3358, 0.6626, 0.0013], ["Ga", 0.3428, 0.1917, 0.9996], ["Ga", 0.4884, 0.4788, 0.001], ["Ga", 0.6674, 0.8282, 0.0005], ["Ga", 0.4972, 0.9977, 0.9963], ["Ga", 0.6684, 0.3327, 0.9988], ["Ga", 0.8308, 0.6633, 0.0016], ["Ga", 0.8293, 0.1651, 0.9975], ["N", 0.172, 0.671, 0.0133], ["N", 0.3346, 0.0099, 0.0102], ["N", 0.1626, 0.1642, 0.0111], ["N", 0.3303, 0.4947, 0.0132], ["N", 0.501, 0.834, 0.0116], ["N", 0.5109, 0.3318, 0.016], ["N", 0.6582, 0.6559, 0.0124], ["N", 0.8317, 0.9987, 0.0121], ["N", 0.6618, 0.1618, 0.0112], ["N", 0.8385, 0.4995, 0.0119], ["N", 0.9975, 0.8337, 0.0136], ["N", 0.9977, 0.335, 0.0113], ["Ga", 0.1665, 0.664, 0.0516], ["Ga", 0.3378, 0.0053, 0.0505], ["Ga", 0.1657, 0.1664, 0.0498], ["Ga", 0.3327, 0.4985, 0.0509], ["Ga", 0.5008, 0.8345, 0.05], ["Ga", 0.5023, 0.3337, 0.0523], ["Ga", 0.6645, 0.6646, 0.0506], ["Ga", 0.8332, 0.001, 0.0501], ["Ga", 0.6664, 0.1664, 0.0494], ["Ga", 0.8337, 0.4985, 0.05], ["Ga", 0.9973, 0.8339, 0.0518], ["Ga", 0.9991, 0.3331, 0.0495], ["N", 0.0, 0.5, 0.0632], ["N", 0.1667, 0.8333, 0.0632], ["N", 0.0, 0.0, 0.0632], ["N", 0.1667, 0.3333, 0.0632], ["N", 0.3333, 0.6667, 0.0632], ["N", 0.3333, 0.1667, 0.0632], ["N", 0.5, 0.5, 0.0632], ["N", 0.6667, 0.8333, 0.0632], ["N", 0.5, 0.0, 0.0632], ["N", 0.6667, 0.3333, 0.0632], ["N", 0.8333, 0.6667, 0.0632], ["N", 0.8333, 0.1667, 0.0632], ["Ga", 0.0, 0.5, 0.1015], ["Ga", 0.1667, 0.8333, 0.1015], ["Ga", 0.0, 0.0, 0.1015], ["Ga", 0.1667, 0.3333, 0.1015], ["Ga", 0.3333, 0.6667, 0.1015], ["Ga", 0.3333, 0.1667, 0.1015], ["Ga", 0.5, 0.5, 0.1015], ["Ga", 0.6667, 0.8333, 0.1015], ["Ga", 0.5, 0.0, 0.1015], ["Ga", 0.6667, 0.3333, 0.1015], ["Ga", 0.8333, 0.6667, 0.1015], ["Ga", 0.8333, 0.1667, 0.1015], ["N", 0.1667, 0.6667, 0.114], ["N", 0.3333, 1.0, 0.114], ["N", 0.1667, 0.1667, 0.114], ["N", 0.3333, 0.5, 0.114], ["N", 0.5, 0.8333, 0.114], ["N", 0.5, 0.3333, 0.114], ["N", 0.6667, 0.6667, 0.114], ["N", 0.8333, 1.0, 0.114], ["N", 0.6667, 0.1667, 0.114], ["N", 0.8333, 0.5, 0.114], ["N", 0.0, 0.8333, 0.114], ["N", 1.0, 0.3333, 0.114], ["Ga", 0.1667, 0.6667, 0.1522], ["Ga", 0.3333, 1.0, 0.1522], ["Ga", 0.1667, 0.1667, 0.1522], ["Ga", 0.3333, 0.5, 0.1522], ["Ga", 0.5, 0.8333, 0.1522], ["Ga", 0.5, 0.3333, 0.1522], ["Ga", 0.6667, 0.6667, 0.1522], ["Ga", 0.8333, 1.0, 0.1522], ["Ga", 0.6667, 0.1667, 0.1522], ["Ga", 0.8333, 0.5, 0.1522], ["Ga", 0.0, 0.8333, 0.1522], ["Ga", 1.0, 0.3333, 0.1522], ["N", 0.0, 0.5, 0.1647], ["N", 0.1667, 0.8333, 0.1647], ["N", 0.0, 0.0, 0.1647], ["N", 0.1667, 0.3333, 0.1647], ["N", 0.3333, 0.6667, 0.1647], ["N", 0.3333, 0.1667, 0.1647], ["N", 0.5, 0.5, 0.1647], ["N", 0.6667, 0.8333, 0.1647], ["N", 0.5, 0.0, 0.1647], ["N", 0.6667, 0.3333, 0.1647], ["N", 0.8333, 0.6667, 0.1647], ["N", 0.8333, 0.1667, 0.1647], ["Ga", 0.0, 0.5, 0.2029], ["Ga", 0.1667, 0.8333, 0.2029], ["Ga", 0.0, 0.0, 0.2029], ["Ga", 0.1667, 0.3333, 0.2029], ["Ga", 0.3333, 0.6667, 0.2029], ["Ga", 0.3333, 0.1667, 0.2029], ["Ga", 0.5, 0.5, 0.2029], ["Ga", 0.6667, 0.8333, 0.2029], ["Ga", 0.5, 0.0, 0.2029], ["Ga", 0.6667, 0.3333, 0.2029], ["Ga", 0.8333, 0.6667, 0.2029], ["Ga", 0.8333, 0.1667, 0.2029], ["N", 0.1667, 0.6667, 0.2154], ["N", 0.3333, 1.0, 0.2154], ["N", 0.1667, 0.1667, 0.2154], ["N", 0.3333, 0.5, 0.2154], ["N", 0.5, 0.8333, 0.2154], ["N", 0.5, 0.3333, 0.2154], ["N", 0.6667, 0.6667, 0.2154], ["N", 0.8333, 1.0, 0.2154], ["N", 0.6667, 0.1667, 0.2154], ["N", 0.8333, 0.5, 0.2154], ["N", 0.0, 0.8333, 0.2154], ["N", 1.0, 0.3333, 0.2154], ["H", 0.3333, 1.0, 0.2353], ["H", 0.1667, 0.1667, 0.2353], ["H", 0.3333, 0.5, 0.2353], ["H", 0.5, 0.8333, 0.2353], ["H", 0.6667, 0.6667, 0.2353], ["H", 0.6667, 0.1667, 0.2353], ["H", 0.8333, 0.5, 0.2353], ["H", 0.0, 0.8333, 0.2353], ["H", 1.0, 0.3333, 0.2353], ["Ca", 0.6128, 0.6403, 0.6121], ["O", 0.7437, 0.8188, 0.7159], ["O", 0.2641, 0.4875, 0.864], ["O", 0.0303, 0.7288, 0.692], ["Ta", 0.21, 0.6829, 0.6086], ["O", 0.6748, 0.9627, 0.7507], ["O", 0.9809, 0.077, 0.7224], ["O", 0.0708, 0.395, 0.9166], ["O", 0.4262, 0.031, 0.8865], ["O", 0.2886, 0.669, 0.9171], ["Ta", 0.2284, 0.4932, 0.9378], ["Ca", 0.3462, 0.014, 0.6053], ["O", 0.295, 0.3675, 0.6967], ["O", 0.8612, 0.9305, 0.863], ["Ca", 0.6493, 0.161, 0.9369], ["O", 0.9098, 0.9457, 0.9148], ["Ca", 0.4974, 0.931, 0.6651], ["O", 0.2014, 0.5354, 0.6277], ["Ca", 0.7001, 0.7449, 0.7606], ["O", 0.6682, 0.7994, 0.9648], ["O", 0.3236, 0.1847, 0.5849], ["O", 0.1706, 0.9356, 0.8022], ["O", 0.2341, 0.7513, 0.8592], ["Ca", 0.0372, 0.0044, 0.8285], ["O", 0.5811, 0.8696, 0.8721], ["Ca", 0.5184, 0.3984, 0.9362], ["O", 0.339, 0.6932, 0.5833], ["O", 0.7774, 0.5003, 0.6614], ["O", 0.8748, 0.6992, 0.7533], ["O", 0.8093, 0.1559, 0.9624], ["Ca", 0.313, 0.0788, 0.7699], ["O", 0.3194, 0.7895, 0.7706], ["Ca", 0.1028, 0.5423, 0.8827], ["O", 0.03, 0.657, 0.6326], ["Ta", 0.6915, 0.4252, 0.8775], ["Ca", 0.9706, 0.856, 0.7203], ["O", 0.662, 0.3431, 0.9632], ["O", 0.3186, 0.8341, 0.6303], ["O", 0.125, 0.7991, 0.9092], ["Ca", 0.4664, 0.7088, 0.7128], ["O", 0.1923, 0.3589, 0.5807], ["O", 0.491, 0.6972, 0.6692], ["O", 0.6703, 0.0153, 0.6293], ["Ca", 0.5679, 0.0501, 0.8524], ["O", 0.6747, 0.3491, 0.911], ["O", 0.7965, 0.6461, 0.5855], ["Ca", 0.9697, 0.1655, 0.9356], ["O", 0.8438, 0.6834, 0.9665], ["O", 0.5261, 0.7427, 0.7813], ["O", 0.4697, 0.4877, 0.5829], ["Ca", 0.5452, 0.3144, 0.6593], ["O", 0.2256, 0.3283, 0.7525], ["Ca", 0.2208, 0.7672, 0.7274], ["O", 0.3968, 0.3394, 0.9735], ["O", 0.141, 0.2354, 0.8248], ["Ca", 0.9304, 0.7899, 0.8847], ["O", 0.8238, 0.2116, 0.7182], ["Ta", 0.3676, 0.3662, 0.7297], ["Ta", 0.0062, 0.7964, 0.7806], ["Ca", 0.0765, 0.3536, 0.719], ["O", 0.6518, 0.7828, 0.9146], ["O", 0.3751, 0.4782, 0.9239], ["O", 0.8289, 0.3025, 0.6283], ["O", 0.0462, 0.5624, 0.9629], ["Ca", 0.2373, 0.765, 0.8138], ["O", 0.9925, 0.3894, 0.846], ["Ca", 0.796, 0.2311, 0.6729], ["O", 0.5239, 0.0232, 0.5832], ["O", 0.5008, 0.5475, 0.7395], ["O", 0.5301, 0.1758, 0.6262], ["O", 0.806, 0.8128, 0.6317], ["Ca", 0.8299, 0.488, 0.6086], ["O", 0.4197, 0.2312, 0.7337], ["Ca", 0.8754, 0.0265, 0.6168], ["Ta", 0.9685, 0.5873, 0.6674], ["Ta", 0.8135, 0.8054, 0.9421], ["O", 0.877, 0.5631, 0.8694], ["O", 0.7738, 0.1029, 0.9047], ["O", 0.7438, 0.0066, 0.6831], ["Ta", 0.244, 0.8908, 0.8806], ["O", 0.9844, 0.9856, 0.5849], ["Ca", 0.463, 0.621, 0.8847], ["O", 0.1567, 0.2425, 0.6261], ["Ca", 0.3162, 0.5663, 0.7686], ["O", 0.8942, 0.8609, 0.7947], ["Ca", 0.5528, 0.1201, 0.7224], ["O", 0.5792, 0.1683, 0.6801], ["O", 0.966, 0.967, 0.9629], ["O", 0.029, 0.5274, 0.5858], ["Ca", 0.8712, 0.4684, 0.8265], ["O", 0.1373, 0.9493, 0.8634], ["Ta", 0.5099, 0.9086, 0.7781], ["O", 0.4423, 0.4251, 0.6322], ["O", 0.6936, 0.3155, 0.5831], ["Ca", 0.3115, 0.489, 0.6598], ["Ca", 0.8517, 0.515, 0.9418], ["O", 0.009, 0.4526, 0.6787], ["O", 0.4279, 0.8889, 0.7085], ["Ca", 0.9758, 0.8134, 0.6076], ["Ca", 0.0288, 0.3451, 0.6078], ["O", 0.8314, 0.1565, 0.5852], ["Ta", 0.159, 0.4032, 0.8343], ["O", 0.2375, 0.5752, 0.7279], ["O", 0.166, 0.8213, 0.5857], ["O", 0.9988, 0.6473, 0.8009], ["Ta", 0.67, 0.1551, 0.6084], ["O", 0.3276, 0.6461, 0.9656], ["O", 0.6632, 0.3021, 0.8503], ["O", 0.5759, 0.498, 0.8768], ["O", 0.4936, 0.9415, 0.8137], ["O", 0.1471, 0.3415, 0.9631], ["Ca", 0.2138, 0.7727, 0.9468], ["Ca", 0.7174, 0.7987, 0.6714], ["Ta", 0.3121, 0.3277, 0.6034], ["O", 0.5086, 0.0713, 0.7653], ["O", 0.4617, 0.9681, 0.9605], ["O", 0.1348, 0.8961, 0.7504], ["Ta", 0.7951, 0.0244, 0.7197], ["Ca", 0.5033, 0.8058, 0.9409], ["O", 0.2153, 0.5356, 0.8081], ["Ta", 0.7504, 0.9385, 0.8897], ["O", 0.8008, 0.6608, 0.9194]]}, "definitions": "The barrier for holes is the channel's valence edge less the insulator's, and that for electrons is the insulator's conduction edge less the channel's. By our own rule, the glass's valence edge passes over one filled level for every 20 anions, which in oxides usually puts it 0.2 to 0.7 eV under the highest, and with nitrogen can put it further. Its conduction edge passes over up to as many empty levels that are spread over fewer than ten atoms.", "run_times": ["r²SCAN and HSE06 on the channel's crystal (4 atoms): 11 s on 16 vCPUs (Intel Xeon).", "melt, quench and vibrations of the glass with PET-MAD, 6 runs (98 atoms): 1,698 to 3,308 s each on 4 vCPUs (AMD EPYC).", "r²SCAN relaxation of the glass in the DFT code, 6 runs (98 atoms): 259 to 681 s each on 16 vCPUs (Intel Xeon).", "levels of the glass in the DFT code, once with HSE06 and twice with dielectric-dependent PBE0, 6 runs (98 atoms): 343 to 1,263 s each on 16 vCPUs (Intel Xeon).", "melt and quench of the insulator on the channel with PET-MAD, 10 runs (290 atoms): 857 to 1,846 s each on 16 vCPUs (AMD EPYC, Intel Xeon).", "r²SCAN relaxation of the stack in the DFT code, 10 runs (380 atoms): 488 to 1,270 s each on 16 vCPUs (Intel Xeon)."]}